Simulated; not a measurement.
{"formula": "BaCaSi", "space_group": "Pnma", "property": "refractive index and optical absorption", "method": {"name": "r²SCAN by independent particles, moved to HSE06's gap, without excitons, local fields, phonons or spin–orbit coupling", "program": "dft", "known_error": "In our tests on 54 crystals with direct gaps over 1.2 eV, it missed the refractive index measured below the gap by 3% on average, while Abbe numbers were about a quarter too high, and absorption near the edge was often only half the measured."}, "caution": "The crystal's structure or ground state is in some doubt; see the notes after the results.", "structure": {"cell": {"a": 8.569, "b": 5.076, "c": 9.125}, "sites": [["Ba", "4c", 0.0273, 0.25, 0.1768], ["Ca", "4c", 0.1418, 0.25, 0.5754], ["Si", "4c", 0.2825, 0.25, 0.8927]], "relaxed_in": "r²SCAN", "starting_structure": "a calculated one from the Materials Project"}, "values": {"refractive_index_at_long_wavelengths": 3.69, "electronic_permittivity": 13.6, "refractive_index_at_589_nm": 3.79, "refractive_index_at_589_nm_by_polarisation": {"along a": 4.15, "along b": 3.39, "along c": 3.8}, "birefringence_at_long_wavelengths": 0.114, "birefringence_at_589_nm": 0.763, "abbe_number": null, "onset_of_direct_absorption_at_1_per_μm_eV": 0.69, "onset_above_band_gap_eV": 0.03, "onset_of_direct_absorption_at_10_per_μm_eV": 1.35, "direct_absorption_at_589_nm_per_μm": 42, "efficiency_of_an_ideal_solar_cell_0.5_μm_thick_by_direct_absorption_percent": 21.1}, "ground_state": {"method": "r²SCAN", "program": "dft", "energy_above_hull_meV_per_atom": 0, "magnetic_order": "none"}, "notes_on_the_results": {"notes": ["Every transition is moved up by 0.22 eV, which makes the least direct gap 0.66 eV, as in HSE06. That is also its band gap.", "The transition across r²SCAN's least direct gap, at Γ, is weak: its Kane energy 2|p|²/m is 0.88 eV, as a mean over polarisations (0.00 along a, 2.6 along b and 0.00 along c). The first transition at that point whose mean Kane energy is 1 eV or more lies 1.34 eV higher.", "Some polarisation reaches 1 per μm at 0.66 eV, and at 1.07 eV all of them do, a spread of 0.41 eV. By axis, it is first reached at 0.85 eV along a, 0.66 eV along b and 1.07 eV along c.", "Up to 8 eV, the mean ε₂, smoothed, has peaks of 16 at 2.6 eV and 3.8 at 6.0 eV.", "Light of 589 nm lies above the direct gap, so the index there is the real part of a complex one, which we haven't tested and which can change fast with the wavelength. The mean index doesn't rise from 656 nm to 486, where it is 4.00 and 3.49, so it has no Abbe number.", "Sunlight (AM1.5G) offers 61.1 mA/cm² above the band gap of 0.66 eV, of which a film 500 nm thick on a mirror, with no reflection at its front, absorbs 59.4. With only the radiative loss of a perfect absorber with that gap, a film's efficiency would be 21.1%.", "The onsets share the error of HSE06's gap. In our tests on 27 semiconductors to which it gave under 1 eV, HSE06 missed the measured gap by 0.2 eV on average.", "The remaining notes are on the crystal's structure and ground state.", "In r²SCAN, a gap as narrow as this crystal's is often half the real one, or less."]}, "run_times": {"this_property": ["HSE06 single point with band energies (12 atoms, 54 k-points, bands at 1 k-point): 47 s on 32 vCPUs (AMD EPYC).", "r²SCAN single point with independent-particle optics, 2 runs (12 atoms, 90 k-points): 20 s (1 k-point for the optics, 57 empty bands) and 9.7 min (109 empty bands) on 4 vCPUs (AMD EPYC).", "Together these used 65 vCPU-minutes."]}}